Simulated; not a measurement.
{"formula": "CaYB12", "space_group": "P4/mmm", "property": "Bader charges", "method": {"name": "r²SCAN, with Bader's analysis of the density", "program": "our DFT code", "known_error": "In our tests on over 100 crystals, our DFT code's and VASP's mean charges of an element differed by 0.01 e in the median, and by about 0.3 e at most, in perchlorates, where our DFT code's match a calculation with all the electrons."}, "notes": ["Sites are numbered by element in the order of the structure's list, and are given only where an element's atoms differ by 0.05 e or more.", "A Bader charge is not an oxidation state: in a salt it's usually smaller, and in an alloy it also counts how the atoms share the space.", "Our own script averages the atoms' charges, and gives any maximum of the density on a bond between two like atoms of a non-metal or metalloid to those atoms.", "Electrons between the atoms, as in an electride, count as an atom's unless the density has a maximum there."], "values": {"mean_charges_e": {"Ca": 1.55, "Y": 1.96, "B": -0.29}, "charges_of_unlike_sites_e": {"B1": -0.23, "B2": -0.36, "B3": -0.29}, "mean_basin_volumes_Å3": {"Ca": 13.0, "Y": 15.2, "B": 9.2}}, "structure": {"cell": {"a": 4.108, "c": 8.226}, "sites": [["Ca", "1a", 0, 0, 0], ["Y", "1b", 0, 0, 0.5], ["B", "2h", 0.5, 0.5, 0.101], ["B", "2h", 0.5, 0.5, 0.4007], ["B", "8t", 0.2002, 0.5, 0.2513]], "relaxed_in": "r²SCAN", "starting_structure": "a calculated one, made by putting other elements into a structure from the Materials Project or the Crystallography Open Database and relaxing it with the learned potential PET-OMat"}, "ground_state": {"method": "r²SCAN", "program": "our DFT code", "energy_above_hull_meV_per_atom": 0, "magnetic_order": "none"}, "run_times": {"this_property": ["Our DFT code, r²SCAN single point with Bader charges (14 atoms, 648 k-points): 22 s on 4 vCPUs (AMD EPYC)."]}}